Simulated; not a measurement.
{"step": "Ru(C6H6)(chd)* → Ru(C6H6)* + chd*", "covered_by": "NH*, 10 in the cell, or 5.9 a nm²", "abbreviations": {"chd": "1,3-cyclohexadiene, C6H8", "C6H6": "benzene, C6H6"}, "face": "Ru(10-15)", "about": "Part of a network of reactions for the thermal atomic layer deposition of Ru on itself. The slab was cut from the crystal at rev-vdW-DF2's lattice (a = 2.711, c = 4.276 Å), and is 7.2 Å thick, with its lowest 50% of atoms held. It has narrow (0001) terraces, between steps of both close-packed sorts. In rev-vdW-DF2's tests of this slab with Cl, CO and an adatom, a finer k-mesh than the energies' moved an energy of adsorption by up to 0.01 eV (0.6%), a wider cell (where the site was the same) by 0.01 eV (0.6%), and more held layers by 0.13 eV (7.0%), where the percentages are of those energies' mean size.", "method": "Plane-wave PAW DFT in our DFT code. rev-vdW-DF2 made the structures and vibrations, from starts that learned potentials proposed, and r²SCAN+rVV10, optB88-vdW and RPBE are single points on those structures. optB88-vdW is close kin to rev-vdW-DF2, so their agreement shows little. RPBE has no dispersion, so it binds large fragments too weakly, to the slab and to each other. A star marks what is adsorbed. Energies are electronic, with no zero-point energy unless they say so. PET-MAD ran with D3 dispersion. The slab is Ru100, with its lowest 50 atoms held, in a cell of 1.69 nm² by 25 Å, with a dipole correction. Its k-mesh is 2×2 shifted for structures and 2×2 shifted for energies, which are extrapolated from a Gaussian smearing of 0.2 eV. Each energy had a search for lower electronic states. rev-vdW-DF2's also tested for a magnet, and the other methods have spin only where it found one. In a bond or a structure the slab's atoms are marked (s) and the layer's (l), and z is from the slab's highest atom under the layer alone. Atoms count as bonded within 1.22 times the sum of their covalent radii plus 0.1 Å, and hollows of different stacking aren't told apart. Wavenumbers are with the slab held still, so by the reduced mass the stretch of a bond to one of its atoms is too low, by up to about half where that atom is much the lighter. The layer is held still too, so the stretch of a heavy atom's bond to one of its light atoms can be several times too low. The layer's copies are spectators, and whatever the equation names is added to them. Every structure has that same count, which stay whole on the slab but are arranged anew, and its energy is taken against the layer alone, as its own search arranged it, which needn't be the lowest way. What is added can squeeze the spectators into the rest of a small cell, which can cost more than on a wide face at this coverage. Only a metal atom that is added, bare or in a complex, may bond to spectators, and not if one of its ligands is their like. Any other bond to one counts as another species, and so as another step. Whether such a layer would form, or last at a process's temperature, isn't tested here. Each reactant and product is at its lowest found, in a cell of its own with the whole layer. But Ru(C6H6)(chd)* was sought by landing the free molecule, so a lower form may lie behind a barrier. A path may pass through such a form, and the values still count from the given one.", "the_layer_alone_in_rev-vdW-DF2": {"copies_by_their_bonds": {"N to 3 Ru": 8, "N to 4 Ru": 2}}, "search": "The learned potential PET-MAD began 32 scans, tried tops in 144 further arrangements of the spectators, and refined the lowest. Another search began from a low pose of Ru(C6H6)(chd)* that DFT had relaxed. DFT tried only the lowest few paths, and a lower one may exist. Moves between sites, of the spectators too, are taken to be faster than the step.", "known_errors": ["Against 15 barriers of small molecules on Ru, Rh, Ir and NiAl, derived from measurements (three are those of functionals that match molecular beams, one of them RPBE), the mean absolute error was 0.41 eV (46% of the mean size) in rev-vdW-DF2, 0.50 (55%) in r²SCAN+rVV10, 0.35 (39%) in optB88-vdW and 0.16 (18%) in RPBE. On average rev-vdW-DF2 put the 7 from the gas 0.56 eV (77%) too low, the 5 splittings on the surface 0.29 eV (31%) too low and the 3 recombinations 0.28 eV (22%) too high. In rev-vdW-DF2, 29 differences between them of over 0.2 eV (0.87 on average) were 58% off, and 86% had the right sign. So rev-vdW-DF2 missed our pass mark (0.2 eV and 25%, with differences under 50% off and 85% right in sign). RPBE met it. Trends between faces are barely tested. No measured case had a halogen, a precursor or a large ligand, or was on Mo or a silicide.", "In all 26 whole reactions that were checked against tabulated enthalpies (of metal halides, carbonyls and RuO₄), all four methods put the way from the gaseous precursor to the film too far uphill, by a mean 1.6 to 1.9 eV a molecule (47% to 57% of the mean size). Their spread doesn't show this error, and how it's shared among the steps is unknown.", "That check is of clean faces. Among spectators only two values were checked, water's binding among O on Ru and CO's barrier to burning among O on Rh (with 0.44 of a layer, against the measured 0.5), and the mean absolute error was 0.18 eV (20% of the mean size) in rev-vdW-DF2, 0.33 (37%) in r²SCAN+rVV10, 0.18 (21%) in optB88-vdW and 0.27 (30%) in RPBE. These are too few for a pass.", "A lower arrangement may exist. A fragment that is no step's reactant has seldom had such a start.", "Of 161 random states and tops on covered faces, a search twice as long from another seed found one lower by over 0.1 eV for 29 (18%), by 1.12 eV at most, and only a higher one for 25. It found one for 1 of the 2 that had none.", "In 14 random cases with no spin in the narrower cells, VASP's r²SCAN+rVV10 gave the saddles' heights over their two ends within 0.008 eV of this program's on average (1.0% of their mean size), and 0.04 eV at worst."], "outcome": "The top is a saddle that was converged on DFT's forces, with a negative curvature along its mode. DFT relaxations from its two sides gave the structures before and after it. Those could stop at 0.05 eV/Å, so either may be a shelf and no true minimum. It's the highest point of a path of several stages, not all of which DFT followed. The reactants are still whole on both sides of this saddle, so it only changes how they're bound. A further search went on from there towards the products, and its top lies 0.26 eV lower in rev-vdW-DF2.", "top_above_the_reactants_eV": {"covered": {"rev-vdW-DF2": 0.98, "r²SCAN+rVV10": 0.92, "optB88-vdW": 1.1, "RPBE": 1.36, "range": "0.44 eV, 40% of their mean size (0.18 eV without RPBE)"}, "clean": {"rev-vdW-DF2": 0.35, "r²SCAN+rVV10": 0.41, "optB88-vdW": 0.22, "RPBE": 0.39}}, "top_above_the_free_molecule_eV": {"covered": {"rev-vdW-DF2": -1.1, "r²SCAN+rVV10": -1.52, "optB88-vdW": -1.01, "RPBE": 2.0, "range": "3.52 eV, 250% of their mean size (0.51 eV without RPBE)", "signs": "differ, but only by RPBE's"}, "clean": {"rev-vdW-DF2": -3.73, "r²SCAN+rVV10": -4.27, "optB88-vdW": -3.57, "RPBE": -0.64}}, "rise_of_the_top_from_the_clean_face_eV": {"rev-vdW-DF2": 2.63, "r²SCAN+rVV10": 2.75, "optB88-vdW": 2.56, "RPBE": 2.64, "range": "0.19 eV, 7% of their mean size (0.19 eV without RPBE)", "signs": "agree"}, "entrance": "PET-MAD pressed the molecule through the layer onto the slab and lifted it off in several ways, and DFT relaxed only the highest point of the lowest one or two, with the height of its centre held and springs that keep its bonds from stretching far, which can raise it. A point whose layer then moved by over 0.8 Å is passed over, so the easiest way in may be lower. It lay 4.3 Å from the slab, and at -0.29 eV against the free molecule in rev-vdW-DF2. So no clear barrier over the gas was seen, but the potential may hide one further in.", "rates": {"about": "By transition-state theory, at kT/h over the highest in free energy of the top and the two sides, with no tunnelling, diffusion or count of equivalent paths. Where two fragments meet, a constant is per site, and is to be multiplied by both coverages. The adsorbate's atoms vibrate harmonically on a rigid slab, with imaginary modes and those under 50 cm⁻¹ raised to that, which understates the entropy of what is loosely bound. They leave out the layer's own vibrations and the entropy of its arrangements. The products apart have no energy here, so no rise to them is counted.", "°C": [200, 300, 400], "forward": {"rev-vdW-DF2_zero_point_change_to_the_top_eV": -0.07, "rev-vdW-DF2_prefactor_over_the_top_at_300_°C_per_s": "3.8e+12", "log10_rate_constant_per_s": {"rev-vdW-DF2": [2.8, 4.5, 5.7], "r²SCAN+rVV10": [3.5, 5.1, 6.2], "optB88-vdW": [1.5, 3.4, 4.8], "RPBE": [-1.3, 1.2, 2.9], "range": [4.8, 3.9, 3.3], "range_without_RPBE": [2.0, 1.7, 1.4]}}, "from_the_gas": {"about": "Of an ideal gas that is trapped at every collision, and then either leaves or takes this step, on 15 sites a nm². It assumes a free way to where the path begins, which may be a ready hole in the layer, so the real chance may be orders of magnitude lower.", "collisions_per_site_and_s_at_10_Pa": [5000.0, 4600.0, 4200.0], "log10_chance_per_collision_if_the_way_in_is_free": {"rev-vdW-DF2": [0.0, 0.0, 0.0], "r²SCAN+rVV10": [0.0, 0.0, 0.0], "optB88-vdW": [0.0, 0.0, 0.0], "RPBE": [-27.3, -23.6, -21.0], "range": [27.3, 23.6, 21.0], "range_without_RPBE": [0.0, 0.0, 0.0]}}}, "in_rev-vdW-DF2": {"apart": {"Ru(C6H6)(chd)*": "Ru to 4 Ru; C to 1 Ru (×4)"}, "along_the_path": {"before": {"eV_against_the_top_on_the_structures_mesh": -0.09, "parting_Ru1–C4_Å": 2.17, "bonded": "Ru to 5 Ru; C to 1 Ru (×6); H to 1 Ru"}, "top": {"eV_against_the_top_on_the_structures_mesh": 0.0, "parting_Ru1–C4_Å": 2.16, "bonded": "Ru to 5 Ru; C to 1 Ru (×6)"}, "after": {"eV_against_the_top_on_the_structures_mesh": -0.38, "parting_Ru1–C4_Å": 2.19, "bonded": "Ru to 5 Ru; C to 1 Ru (×6); H to 1 Ru"}}, "at_the_top": {"bonds_to_the_slab_Å": {"Ru1–Ru(s)": [2.62, 2.66, 2.7, 2.83, 2.86], "C4–Ru(s)": [2.34], "C16–Ru(s)": [2.17], "C18–Ru(s)": [2.26], "C20–Ru(s)": [2.3], "C22–Ru(s)": [2.13], "C24–Ru(s)": [2.27]}, "own_bonds_Å": {"Ru1–C2": 2.37, "Ru1–C4": 2.16, "C2–C4": 1.46, "Ru1–C6": 2.18, "C4–C6": 1.45, "C6–C8": 1.52, "C8–C11": 1.55, "C2–C14": 1.38, "C11–C14": 1.5, "C16–C18": 1.43, "C18–C20": 1.45, "C20–C22": 1.42, "C22–C24": 1.44, "Ru1–C26": 2.14, "C16–C26": 1.49, "C24–C26": 1.5}, "bader_charge_e": -0.52, "bader_charges_e": {"Ru1": 0.35, "C2": -0.11, "C4": -0.23, "C6": -0.1, "C8": 0.05, "C11": 0.04, "C14": -0.06, "C16": -0.1, "C18": -0.12, "C20": -0.11, "C22": -0.11, "C24": -0.13, "C26": -0.12}, "work_function_eV": {"the_layer_alone": 3.76, "with_it": 3.36}, "wavenumbers_cm-1": "113i 47 90 106 117 130 135 143 197 203 223 266 278 305 333 353 367 456 485 494 530 538 553 578 603 715 762 777 782 792 807 827 836 860 868 889 899 903 923 936 950 958 970 985 997 1044 1085 1095 1102 1123 1127 1153 1209 1237 1249 1251 1273 1311 1343 1351 1359 1367 1406 1421 1431 1442 1501 2594 2887 2893 2902 2916 2963 2975 2996 3002 3016 3025 3055 3066 3070", "to_the_nearest_spectators_Å": ["C20–H(l) 2.29", "H7–H(l) 2.41", "H5–N(l) 2.52"], "structure_Å": "Ru1 0.00 0.00 0.91; C2 1.62 0.89 2.39; H3 2.32 1.63 1.96; C4 1.75 -0.52 2.06; H5 2.72 -1.04 1.82; C6 0.64 -1.33 2.51; H7 0.67 -2.38 2.21; C8 0.12 -1.09 3.92; H9 0.81 -1.61 4.62; H10 -0.86 -1.56 4.06; C11 0.05 0.41 4.30; H12 0.60 0.59 5.24; H13 -0.99 0.71 4.53; C14 0.63 1.31 3.26; H15 0.45 2.39 3.36; C16 -2.50 -1.39 1.85; H17 -1.88 -2.19 2.26; C18 -3.91 -1.55 1.94; H19 -4.33 -2.51 2.28; C20 -4.76 -0.39 2.00; H21 -5.81 -0.52 2.31; C22 -4.23 0.93 2.00; H23 -4.81 1.79 2.35; C24 -2.88 1.06 1.50; H25 -2.46 2.08 1.50; C26 -1.91 -0.02 1.86; H27 -1.59 0.21 2.89; Ru(s) 0.66 0.12 -1.71; Ru(s) -0.62 -2.04 -0.94; Ru(s) -1.87 0.29 -0.96; Ru(s) 2.65 -0.38 -0.09; Ru(s) 1.28 2.06 -0.08; Ru(s) -3.14 -1.93 -0.15; Ru(s) -4.42 0.52 -0.08; H(l) -5.93 -1.92 0.76; H(l) 0.26 -4.69 1.64; N(l) 4.31 0.56 0.68"}}, "notes": ["The two faces' tops are bound in unlike ways, so their difference includes a change of path.", "In RPBE the reactant lies above the free molecule at this structure, so barriers and rates from that state mean little there."], "doubts": ["Some of these results are doubtful; see the notes after them."], "notes_on_the_results": {"doubts": ["Ru(C6H6)(chd)* on the clean face has a ring that lies on the slab, and holds its Ru by only one carbon, so it's well on the way to splitting.", "In rev-vdW-DF2 2 of 4 starts of Ru(C6H6)(chd)* on the clean face didn't stay as they were. The lowest of those became Ru(chd)* + C6H6*, 0.92 eV below the given state, which may be short-lived."]}, "run_times": ["a search for a fragment's layers with the learned potential PET-MAD (170 atoms): 4,888 s on 16 vCPUs (AMD EPYC).", "anneals by molecular dynamics, and relaxations with a learned potential, and not DFT (120 atoms): 128 s on one shared H100.", "relaxations with a learned potential, and not DFT (120 atoms): 1 s on one shared H100.", "rev-vdW-DF2 relaxation of a slab in our DFT code, 5 runs (120 atoms): 133 to 548 s each on 16 vCPUs (AMD EPYC, Intel Xeon).", "rev-vdW-DF2 single point on a slab in our DFT code, with a search for lower electronic states, 4 runs (120 to 147 atoms): 63 to 759 s each on 16 vCPUs (AMD EPYC, Intel Xeon).", "a search for a fragment's poses with the learned potential PET-MAD (127 atoms): 1,795 s on 16 vCPUs (AMD EPYC).", "a search for a step's saddles with the learned potential PET-MAD, 5 runs (127 to 147 atoms): 2,947 to 11,399 s each on 16 vCPUs (AMD EPYC, Intel Xeon).", "a search for a fragment's poses among spectators with the learned potential PET-MAD (147 atoms): 2,023 s on 16 vCPUs (Intel Xeon).", "rev-vdW-DF2 search for a saddle and its ends in our DFT code, with the learned potential PET-MAD choosing the steps, 5 runs (147 atoms): 1,660 to 5,295 s each on 16 vCPUs (Intel Xeon).", "r²SCAN+rVV10 single point on a slab in our DFT code, with a search for lower electronic states, 2 runs (120 to 147 atoms): 257 to 312 s each on 16 vCPUs (AMD EPYC).", "optB88-vdW single point on a slab in our DFT code, with a search for lower electronic states, 2 runs (120 to 147 atoms): 94 to 273 s each on 16 vCPUs (AMD EPYC, Intel Xeon).", "RPBE single point on a slab in our DFT code, with a search for lower electronic states, 2 runs (120 to 147 atoms): 59 to 60 s each on 16 vCPUs (AMD EPYC).", "rev-vdW-DF2 force constants of an adsorbate by finite differences in our DFT code, 5 runs (147 atoms): 1,608 to 2,148 s each on 16 vCPUs (AMD EPYC, Intel Xeon)."]}